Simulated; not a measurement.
{"formula": "Tl3Y2PuS6", "space_group": "C2/m", "property": "relaxed structure and formation energy", "method": {"name": "r²SCAN+rVV10", "program": "dft", "known_error": "On compounds of Pa to Cm in our tests, with or without rVV10, it missed over 50 measured formation enthalpies by 0.07 to 0.08 eV per atom and 147 volumes by 2.2% on average."}, "notes": ["A learned potential took the relaxation's first steps, and DFT finished it. No distortion of lower symmetry was looked for, except any that an order of spins or orbitals brings, so the crystal may be unstable against one.", "The values with spin–orbit coupling rest on a further run, with no atom moved and the spins started along c. All the others leave it out. With Pa to Cm we haven't tested the coupling's effect on the formation energy against measurement, and it can differ much between functionals and between programs.", "The hull is built from a list of measured and predicted phases of these elements, in the same method. Most of those were relaxed by a learned potential and then loosely by DFT, which in a few left the potential's cell as it was.", "In our tests the cohesive energies of 22 transition metals missed by 0.4 eV per atom on average, and a compound carries its elements' errors in proportion.", "In our tests the cohesive energies of Th to Cm missed by up to 1 eV per atom.", "Without spin–orbit coupling, which lowers free atoms of Tl, Pb, Bi and Po, the cohesive energy is too high.", "The density takes Pu's mass number as 244.", "A label such as Tl1 counts that element's sites, in the structure's order.", "Our list of phases has no other structure of this formula, so none was compared.", "A partly filled 5f shell has several states in r²SCAN, and a calculation can end in one that is up to 0.1 eV per atom above the lowest, with another gap and another ranking of the magnetic orders.", "The moments on plutonium are the spins alone, without the orbital moment, which opposes the spin and is usually as large or larger. The real moments on plutonium, and their order, may be quite different, or they may vanish. With five 5f electrons plutonium's real moment is about 1 μB at most, and with six it is zero, so a larger spin here doesn't mean a larger real moment.", "Plutonium has no stable isotope, so this crystal is radioactive.", "With spin–orbit coupling a gap in r²SCAN+rVV10 is usually too narrow, so it needn't be nearer the real one than the gap without.", "r²SCAN+rVV10 can choose the wrong magnetic order, or give one to a crystal that really has none."], "caution": "Some of these results are doubtful; see the notes after them.", "values": {"formation_energy_eV_per_atom": -1.662, "energy_above_hull_meV_per_atom": 0, "cohesive_energy_eV_per_atom": 4.82, "band_gap_eV": 0.97, "gap_is_direct": true, "least_direct_gap_eV": 0.97, "density_g_per_cm3": 6.5, "volume_Å3_per_atom": 26.14, "magnetic_order": "antiferromagnetic", "kind_of_order_is_decided_in_this_method": true, "net_moment_μB_per_formula_unit": 0.0, "formation_energy_with_spin_orbit_eV_per_atom": -1.618, "band_gap_with_spin_orbit_eV": 0.8, "dimensions_of_bonding": 3, "is_polar": false, "nearest_neighbours_Å": {"Y–S": 2.75, "Pu–S": 2.79, "Tl–S": 3.2}, "neighbours": {"Tl1": "6 S (2 at 3.20 and 4 at 3.23 Å) [TlS₆ octahedron, angles 77 to 103°]", "Tl2": "6 S (2 at 3.20 and 4 at 3.23 Å) [TlS₆ octahedron, angles 77 to 103°]", "Y": "6 S at 2.75 Å [YS₆ octahedron, angles 86 to 93°]", "Pu": "6 S (2 at 2.79 and 4 at 2.80 Å) [PuS₆ octahedron, angles 86 to 94°]", "S1": "2 Y at 2.75 Å, 1 Pu at 2.79 Å and 3 Tl (1 at 3.20 and 2 at 3.23 Å)", "S2": "2 Y at 2.75 Å, 1 Pu at 2.80 Å and 3 Tl (1 at 3.20 and 2 at 3.23 Å)"}, "lowest_mixture_of_other_formulas": [{"formula": "TlYS2", "space_group": "R-3m", "share_of_atoms": 0.667, "formation_energy_eV_per_atom": -1.736, "structure_is_from": "the Materials Project"}, {"formula": "TlPuS2", "space_group": "R-3m", "share_of_atoms": 0.333, "formation_energy_eV_per_atom": -1.515, "structure_is_from": "Alexandria"}], "energy_above_that_mixture_meV_per_atom": 0}, "structure": {"cell": {"a": 6.987, "b": 12.095, "c": 7.78, "beta": 107.38}, "sites": [["Tl", "2a", 0, 0, 0], ["Tl", "4g", 0, 0.3341, 0], ["Y", "4h", 0, 0.1667, 0.5], ["Pu", "2d", 0, 0.5, 0.5], ["S", "4i", 0.2284, 0, 0.7], ["S", "8j", 0.2363, 0.3308, 0.7012]], "relaxed_in": "r²SCAN+rVV10", "before_relaxation": {"source": "a calculated one from the Alexandria database", "space_group": "C2/m", "cell": {"a": 7.037, "b": 12.186, "c": 7.847, "beta": 107.39}, "sites": [["Tl", "2a", 0, 0, 0], ["Tl", "4g", 0, 0.3332, 0], ["Y", "4h", 0, 0.1667, 0.5], ["Pu", "2d", 0, 0.5, 0.5], ["S", "4i", 0.2304, 0, 0.6978], ["S", "8j", 0.2338, 0.3322, 0.6981]]}}, "notes_on_the_results": {"notes": ["Through its 6 S, each Tl shares edges with 6 Tl, 4 Y and 2 Pu, and corners with 4 Y and 2 Pu. Through its 6 S, Y shares edges with 6 Tl, 3 Y and 3 Pu, and corners with 6 Tl. Through its 6 S, Pu shares edges with 6 Tl and 6 Y, and corners with 6 Tl.", "The formation energy is relative to hcp Tl, hcp Y (ferromagnetic in r²SCAN+rVV10, unlike the real metal; the moments lower that metal by about 40 meV per Y atom), distorted δ-Pu (not its usual form, antiferromagnetic in r²SCAN+rVV10, unlike the real metal) and orthorhombic S₈.", "In its magnetic order, a distortion strains the crystal by up to 0.2% and shifts atoms by up to 0.02 Å, which is averaged out in the structure that is given.", "Its gap is called direct or indirect in the zone of the magnetic cell, which is twice as large as the crystal's primitive cell and folds its bands. r²SCAN puts the filled 5f levels of plutonium too high and the empty ones too low, so the real gap may be much wider than r²SCAN's.", "Spin–orbit coupling changes the gap by at most a third, and on average narrows the direct gaps by under a third of the least one, so the bands are taken not to be inverted by it."]}, "run_times": {"relaxation_and_ground_state": ["The learned potential PET-OMat, first guess at the structure, which DFT may not use (12 atoms): 8 s on 4 vCPUs (Intel Xeon).", "r²SCAN+rVV10 single point, 3 runs (12 atoms, spin-polarised): from 75 s (36 k-points, light settings) to 1.7 min (30 k-points) on 4 vCPUs (Intel Xeon), summing to 4.3 min.", "r²SCAN+rVV10 single point, 7 runs (spin-polarised): from 26 s (12 atoms, 48 k-points, light settings) to 71 s (12 atoms, 192 k-points) on 16 vCPUs (Intel Xeon), summing to 5.4 min.", "r²SCAN+rVV10 relaxation, 4 runs (spin-polarised): from 60 s (12 atoms, 135 k-points, 2 steps) to 27 min (24 atoms, 90 k-points, 6 steps) on 16 vCPUs, summing to 35 min.", "r²SCAN+rVV10 single point with band energies, 3 runs (24 atoms, spin-polarised): from 3.6 min (90 k-points, bands at 90 k-points) to 7.0 min (90 k-points, bands at 146 k-points) on 16 vCPUs, summing to 15 min.", "r²SCAN+rVV10+SOC single point with band energies, 2 runs (24 atoms, 24 k-points): 42 min (bands at 14 k-points) and 93 min (with a search for the band edges over many further k-points) on 16 vCPUs (Intel Xeon).", "Together these used 51 vCPU-hours."]}}